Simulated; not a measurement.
{"formula": "VMnRu4Si2", "space_group": "R-3m", "property": "Mössbauer parameters", "of": {"nucleus": "99Ru"}, "method": {"name": "r²SCAN", "program": "dft", "known_error": "In our tests its isomer shifts missed 11 measured ones by 0.06 mm/s on average, of a range of 1.9."}, "notes": ["The parameters are for atoms at rest. Velocities are for the γ ray of 89.4 keV. The coupling is eQVzz, for the excited level's tabulated quadrupole moment Q of +231 mb (Stone, IAEA, INDC(NDS)-0833, 2021). A site's number counts its element's sites in the structure's order.", "The hyperfine field rests on the calculated magnetic order, leaves out its orbital and dipolar parts, which can be as large, and isn't given as a value. In our tests on two oxides, with parallel spins, it was 0.9 and 2.9 times the measured one.", "The isomer shift is against Ru metal, from the density at the nucleus by a straight line that is fitted to the measured shifts of 11 sites. Four of those are complex ions, which we calculated in salts of our own choice. We haven't compared this nucleus's calculated couplings with measured ones.", "The gradients are those of the magnetic state, whose order, uneven filling of the orbitals or slight distortion can give a site a gradient or an asymmetry that the structure's symmetry forbids.", "The remaining notes are on the crystal's structure and ground state.", "r²SCAN can give a metal moments that are too large, or that the real one lacks, and can choose the wrong order."], "values": {"sites": {"Ru1": {"isomer_shift_mm_per_s": -0.38, "quadrupole_coupling_mm_per_s": 0.28, "Vzz_1e21_V_per_m2": 3.63, "asymmetry": 0, "Vzz_axis": "along c (along its bonds to Si and V)", "contact_hyperfine_field_T": null}, "Ru2": {"isomer_shift_mm_per_s": -0.32, "quadrupole_coupling_mm_per_s": -0.2, "Vzz_1e21_V_per_m2": -2.62, "asymmetry": 0, "Vzz_axis": "along c (along its bonds to Mn and Si)", "contact_hyperfine_field_T": null}}, "mean_isomer_shift_mm_per_s": -0.35}, "structure": {"cell": {"a": 4.169, "c": 20.447}, "sites": [["V", "3a", 0, 0, 0], ["Mn", "3b", 0, 0, 0.5], ["Ru", "6c", 0, 0, 0.1222], ["Ru", "6c", 0, 0, 0.3729], ["Si", "6c", 0, 0, 0.2483]], "relaxed_in": "r²SCAN", "starting_structure": "a guess, made by putting other elements into another crystal's structure, and relaxing or resizing it with learned potentials"}, "ground_state": {"method": "r²SCAN", "program": "dft", "energy_above_hull_meV_per_atom": 0, "magnetic_order": "ferromagnetic"}, "notes_on_the_results": {"notes": ["At Ru1 the calculation gives a contact hyperfine field of −10.5 T, counted as positive along the crystal's net spin moment.", "At Ru2 the calculation gives a contact hyperfine field of −7.5 T, counted as positive along the crystal's net spin moment.", "By Löwdin's projections, Ru1's d orbitals hold 7.56 electrons, and dxy + dx²−y² − (dxz + dyz)/2 − dz² is +0.10, with z along the axis of Vzz; Ru2's d orbitals hold 7.48 electrons, and dxy + dx²−y² − (dxz + dyz)/2 − dz² is −0.08, with z along the axis of Vzz. These counts move charge from anions to cations, so they compare only between sites with like neighbours, and to about 0.03 electron. A positive imbalance makes Vzz more positive, but uneven p orbitals, which aren't counted, often outweigh it."]}, "run_times": {"this_property": ["r²SCAN single point with electric field gradients, 2 runs (8 atoms, spin-polarised): 28 s (2,048 k-points) and 57 s (4,000 k-points) on 16 vCPUs (AMD EPYC).", "r²SCAN single point (8 atoms, 1,600 k-points, spin-polarised): 32 s on 16 vCPUs (AMD EPYC).", "Together these used 31 vCPU-minutes."]}}